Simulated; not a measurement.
{"fragment": "cyclo[CH2CH2CH2CH2CH2CH2]", "formula": "C6H12", "face": "Ir(111)", "about": "Part of a network of reactions for the thermal atomic layer deposition of Ir on itself. The slab was cut from the crystal at rev-vdW-DF2's lattice (a = 3.859 Å), and is 11.1 Å thick, with its lowest 67% of atoms held. In rev-vdW-DF2's tests of this slab with Cl, CO and an adatom, a finer k-mesh than the energies' moved an energy of adsorption by up to 0.02 eV (1.0%), a wider cell (where the site was the same) by 0.05 eV (2.3%), and more held layers by 0.06 eV (2.9%), where the percentages are of those energies' mean size.", "method": "Plane-wave PAW DFT. rev-vdW-DF2 made the structures and vibrations, from starts that learned potentials proposed, and r²SCAN+rVV10, optB88-vdW and RPBE are single points on those structures. optB88-vdW is close kin to rev-vdW-DF2, so their agreement shows little, and RPBE has no dispersion, so it binds large fragments too weakly. A star marks what is adsorbed. Each fragment is alone in its cell on a clean face, where a film that grows is crowded and rough. Energies are electronic, with no zero-point energy unless they say so. The slab is Ir96, with its lowest 64 atoms held, in a cell of 1.03 nm² by 30 Å, with a dipole correction. Its k-mesh is 2×2 shifted for structures and 3×3 shifted for energies, which are extrapolated from a Gaussian smearing of 0.2 eV. Each energy had a search for lower electronic states. rev-vdW-DF2's also tested for a magnet, and the other methods have spin only where it found one. Free molecules and solids were relaxed in rev-vdW-DF2 too, in cells and meshes of their own, and each method has one cutoff for them and the slab. Atoms count as bonded within 1.22 times the sum of their covalent radii plus 0.1 Å, and hollows of different stacking aren't told apart. Wavenumbers are with the slab held still, so by the reduced mass the stretch of a bond to one of its atoms is too low, by up to about half where that atom is much the lighter.", "search": "The learned potential PET-MAD relaxed 64 starts, which were made by docking it at random sites. It then tried 32 changes to the lowest. Another learned potential relaxed 96 more starts. DFT relaxed 2 of the proposed structures.", "known_errors": ["Against 9 binding energies of H, O and small molecules on Ru, Rh and Ir, derived from measurements, the mean absolute error was 0.33 eV (29% of the mean size) in rev-vdW-DF2, 0.49 (43%) in r²SCAN+rVV10, 0.33 (29%) in optB88-vdW and 0.29 (25%) in RPBE. In rev-vdW-DF2, all of them were too strong. RPBE's error is mostly that of NH₃ and two alkanes, which it binds too weakly or not at all. In rev-vdW-DF2, 7 differences between them of over 0.2 eV (0.61 on average) were 25% off, and 100% had the right sign. So rev-vdW-DF2 missed our pass mark (0.2 eV and 25%, with differences under 50% off and 85% right in sign). Trends between faces are barely tested. No measured case had a halogen, a precursor or a large ligand, or was on Mo or a compound.", "A random 75 early fragments were searched again, about three times as hard and from another seed. In rev-vdW-DF2 that found a state over 0.1 eV lower (3% of a mean formation energy) in 6 of them, by at most 0.8 eV. The larger ones among them had had about 50 to 65 starts on PET-MAD, where later ones have 112."], "adsorption_energy_eV": {"reaction": "cyclo[CH2CH2CH2CH2CH2CH2](g) → cyclo[CH2CH2CH2CH2CH2CH2]*", "rev-vdW-DF2": -0.71, "r²SCAN+rVV10": -0.91, "optB88-vdW": -0.79, "RPBE": 0.43, "range": "1.34 eV, 189% of their mean size (0.20 eV without RPBE)", "signs": "differ, but only by RPBE's"}, "formation_energy_eV": {"reaction": "6 CH4(g) → cyclo[CH2CH2CH2CH2CH2CH2]* + 6 H2(g)", "rev-vdW-DF2": 3.1, "r²SCAN+rVV10": 3.43, "optB88-vdW": 3.03, "RPBE": 5.15, "range": "2.12 eV, 58% of their mean size (0.40 eV without RPBE)", "signs": "agree"}, "desorption": {"about": "Whole, by detailed balance with an ideal gas, assuming that every collision sticks with no barrier, on 15 sites a nm². It may react sooner. The adsorbate's atoms vibrate harmonically on a rigid slab, with imaginary modes and those under 50 cm⁻¹ raised to that, which understates the entropy of what is loosely bound.", "°C": [200, 300, 400], "rev-vdW-DF2_zero_point_change_on_adsorbing_eV": -0.1, "free_energy_of_adsorption_at_10_Pa_eV": {"rev-vdW-DF2": [0.36, 0.6, 0.83], "r²SCAN+rVV10": [0.17, 0.4, 0.63], "optB88-vdW": [0.28, 0.52, 0.75]}, "log10_rate_constant_per_s": {"rev-vdW-DF2": [7.8, 9.1, 10.1], "r²SCAN+rVV10": [5.7, 7.4, 8.6], "optB88-vdW": [7.0, 8.5, 9.5], "range": [2.1, 1.7, 1.5]}, "unbound_at_this_structure_or_too_weakly_bound_for_a_rate_in": ["RPBE"]}, "in_rev-vdW-DF2": {"bonded": "no bond to the slab", "bonds_to_the_slab_Å": "none, and the nearest contact is 2.14 Å", "own_bonds_Å": {"C1–C4": 1.52, "C4–C7": 1.52, "C7–C10": 1.52, "C10–C13": 1.52, "C1–C16": 1.52, "C13–C16": 1.52}, "bader_charge_e": 0.11, "bader_charges_e": {"C1": 0.04, "C4": 0.03, "C7": 0.04, "C10": 0.03, "C13": 0.04, "C16": 0.03}, "work_function_eV": {"clean": 5.75, "with_it": 4.81}, "largest_move_of_a_slab_atom_Å": 0.02, "wavenumbers_cm-1": "44 54 68 97 104 107 244 246 368 429 430 504 745 746 792 851 852 862 863 999 1000 1022 1023 1085 1098 1112 1168 1170 1233 1234 1258 1296 1296 1305 1333 1334 1346 1347 1350 1412 1412 1427 2495 2502 2542 2896 2897 2902 2942 2944 2944 2969 2971 2971", "structure_Å": "C1 0.00 0.00 3.73; H2 0.89 -0.51 3.31; H3 0.09 -0.05 4.83; C4 -0.01 1.46 3.30; H5 0.05 1.49 2.16; H6 0.90 1.99 3.63; C7 -1.28 2.21 3.71; H8 -1.28 2.32 4.81; H9 -1.28 3.23 3.29; C10 -2.54 1.46 3.29; H11 -3.45 1.99 3.61; H12 -2.59 1.49 2.16; C13 -2.55 0.00 3.72; H14 -2.65 -0.05 4.82; H15 -3.43 -0.52 3.30; C16 -1.27 -0.73 3.30; H17 -1.27 -1.77 3.63; H18 -1.27 -0.79 2.17"}, "run_times": ["a search for a fragment's poses with the learned potential PET-MAD (114 atoms): 391 s on 16 vCPUs (AMD EPYC).", "relaxations with a learned potential, and not DFT (114 atoms): 22 s on one shared H100.", "rev-vdW-DF2 relaxation of a slab, 3 runs (96 to 114 atoms): 58 to 358 s each on 16 vCPUs (AMD EPYC).", "rev-vdW-DF2 single point on a slab, with a search for lower electronic states, 3 runs (96 to 114 atoms): 37 to 461 s each on 16 vCPUs (AMD EPYC).", "r²SCAN+rVV10 single point on a slab, with a search for lower electronic states, 2 runs (96 to 114 atoms): 234 to 276 s each on 16 vCPUs (AMD EPYC).", "optB88-vdW single point on a slab, with a search for lower electronic states, 2 runs (96 to 114 atoms): 70 to 86 s each on 16 vCPUs (AMD EPYC).", "RPBE single point on a slab, with a search for lower electronic states, 2 runs (96 to 114 atoms): 52 to 79 s each on 16 vCPUs (AMD EPYC).", "rev-vdW-DF2 force constants of an adsorbate by finite differences in the DFT code, 3 runs (114 atoms): 844 to 1,117 s each on 16 vCPUs (AMD EPYC)."]}